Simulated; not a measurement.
{"formula": "Li2GeO3", "space_group": "Cmc2_1", "property": "point defect", "of": {"defect": "interstitial Ge"}, "method": {"name": "r²SCAN supercell at one k-point, searched from several starting structures in PBEsol, relaxed in VASP, given its energies by single points in our DFT code, corrected for its size, and set against HSE06's band edges", "program": "VASP 6.6.1 for the supercells' structures, with our DFT code for their energies, our DFT code for the band edges and the permittivity, and pydefect 0.10.1 for the correction", "known_error": "This sort of defect wasn't checked systematically, but donors' levels deeper than 0.1 eV were 0.4 eV from measured ones on average, and anion vacancies' 0.6 eV; formation energies were 0.5 eV off for Schottky and Frenkel pairs, nearly all in halides, and a like calculation of neutral oxygen vacancies was 0.8 eV off. All those tests but the oxygen vacancies' had VASP's energies for the supercells, and not our DFT code's. The cells weren't relaxed again in our DFT code, which would usually change the energies only slightly. A capture's relaxation and emission peak are more sensitive to that."}, "notes": ["Charges from +4 to 0 were calculated, in a supercell of 72 atoms whose images lie 9.6 Å apart. There, at one mean-value k-point, away from Γ, VASP relaxed 40 defect structures with PBEsol, and then, with r²SCAN, the best at each charge that the defect held. A relaxation stops, often at its first step in the second functional, once it is predicted to gain under 4 meV more in the first or 8 meV in the second, and that gain is counted. One that runs out of steps may have up to 50 meV left. The size correction (after Kumagai and Oba) uses a static permittivity of 5.8 to 7.5 by axis.", "The remaining notes are on the crystal's structure and ground state.", "The gap in r²SCAN is typically 20 to 30% too narrow, by our tests."], "caution": "The crystal's structure or ground state is in some doubt; see the notes after the results.", "values": {"host_band_gap_eV": 5.67, "stable_charges": [4, 2, 0], "further_charges_may_be_stable": true, "transition_levels": [{"charges": "+4/+2", "above_valence_band_eV": 1.7, "below_conduction_band_eV": 3.97}, {"charges": "+2/0", "above_valence_band_eV": 4.07, "below_conduction_band_eV": 1.6}], "formation_energy_with_fermi_level_at_valence_band_top_eV": {"+4": -6.53, "+3": -4.63, "+2": -3.14, "0": 4.99}, "formation_energy_with_fermi_level_in_mid_gap_eV": 2.53, "growth_for_these_energies": {"favours_the_defect": "most", "chemical_potentials_from_elements_at_0_K_eV": {"Ge": 0.0}, "in_equilibrium_with": ["elemental Ge"]}, "opposite_growth": {"chemical_potentials_from_elements_at_0_K_eV": {"Ge": -4.0}, "in_equilibrium_with": ["O₂ gas at 1000 K and 1 bar", "solid Li₄GeO₄ from the Materials Project"], "adds_to_formation_energy_eV": 4.0}, "capture_of_a_carrier": {"charge_before": 4, "captures": "electron", "zero_phonon_line_eV": 3.77, "relaxation_energy_eV": 1.31, "mean_phonon_energy_meV": 46, "huang_rhys_factor": 28.5, "classical_barrier_to_nonradiative_capture_eV": 1.15, "emission_peak_if_radiative_eV": 2.46, "emission_width_at_300_K_eV": 0.69}}, "structure": {"cell": {"a": 9.583, "b": 5.449, "c": 4.852}, "sites": [["Li", "8b", 0.1755, 0.158, 0], ["Ge", "4a", 0, 0.3209, 0.4912], ["O", "4a", 0, 0.3655, 0.8621], ["O", "8b", 0.1532, 0.1813, 0.3974]], "relaxed_in": "r²SCAN", "starting_structure": "a measured one from the Crystallography Open Database"}, "ground_state": {"method": "r²SCAN", "program": "our DFT code", "energy_above_hull_meV_per_atom": 5, "magnetic_order": "none"}, "notes_on_the_results": {"notes": ["Aligned by the mean electrostatic potential, HSE06's valence-band top lies 0.84 eV below r²SCAN's, and its conduction-band bottom 0.35 eV above r²SCAN's, whose gap is 4.48 eV with the supercell's settings. Unless it is said below, a deep level stays put while those edges move, so its depth changes by that edge's shift.", "The formation energies and levels are from single points in our DFT code with r²SCAN, at the same k-point, on the structures that VASP relaxed: the perfect cell's and the defect's at charges of +4, +3, +2, +1 and 0. The elements' energies are our DFT code's too, as the chemical potentials are. The structures, the spins, the orbitals that decide which states count and the relaxation that follows a capture are VASP's. So are r²SCAN's own gap and band edges above.", "The level (+4/+2) takes more than one electron at once (negative U), and there the charge +3 lies 0.20 eV higher. The level (+2/0) takes more than one electron at once (negative U), and there the charge +1 lies 1.01 eV higher.", "At a charge of +2, it has 3 O at 1.92 to 1.98 Å, and one Li atom has moved 2.5 Å away from it. At a charge of +4, it has 4 O at 1.76 to 1.85 Å, and one Li atom has moved 2.7 Å away from it. At a charge of 0, it has 3 O at 1.85 to 1.95 Å, and one Li atom has moved 1.3 Å away from it.", "At a charge of +4 the defect can capture an electron from the conduction-band bottom, which frees 3.77 eV. The atoms then move, and give 1.31 eV to phonons, so the emission peaks at 2.46 eV. Of that relaxation, 0.43 eV is the correction for the cell's size, mostly for the ions' polarisation beyond it. The motion and its forces are only those within the cell. By the forces that set off that motion, the phonons' mean energy is 46 meV, and so the Huang–Rhys factor is 29. That makes the band 0.58 eV wide at half its height in the cold, and 0.69 eV at 300 K. The two states' parabolas cross 1.2 eV up, which is the classical barrier to capture without light. Any error in HSE06's gap passes into these energies. This capture is at the level (+4/+3), 1.90 eV above the valence-band top and 3.77 eV below the conduction-band bottom. That isn't among the levels above, since the state at a charge of +3 misses being stable by 0.20 eV where it comes nearest. In that state, with one unpaired electron and 54% of the atoms' spin on one Ge and one O, it has 3 O at 1.85 to 1.89 Å, and one Li atom has moved 2.6 Å away from it. Stiff modes rule the phonons' mean energy, so the Huang–Rhys factor is a lower bound. In our tests in GaN, this method's emission peaks were 0.15 to 0.9 eV too low.", "No run was made at a negative charge, since the search stops where PBEsol shows no level of the defect's own for more electrons, so such a state isn't ruled out. At charges of +4, +2 and 0, twelve of the structures began with this Ge exchanged with a nearby Li. Low-lying results were relaxed at neighbouring charges too. The promising ones were relaxed with r²SCAN too, and were to count only where they lay over 0.05 eV below the best other structure. In VASP's runs with r²SCAN, those led to a lower structure than the rest of the search did, by 1.15 eV at +4, 0.46 eV at +3 and 0.43 eV at +2. At +4, +3 and +2 this Ge has taken the place of one Li, and lies 0.10 to 0.19 Å from that site. So the defect is there really Ge on Li's site, with an interstitial Li 2.60 to 2.69 Å away. At +4 that Li has 4 O at 1.83 to 2.16 Å and 1 Li at 2.18 Å. No barrier between the forms was calculated, so a higher one may persist, with other levels. Not every stable charge has that form, and a level between two forms holds only in equilibrium, since the atoms have to change places. At +1 a structure with this Ge on Li's site and one with it sharing Li's site are about equally low, so which of them the defect takes is uncertain. At 0 a structure with this Ge on Li's site and one with it sharing Li's site are about equally low, so which of them the defect takes is uncertain. Once this Ge has the site of one Li, and that atom lies about 3.3 Å away or more, the two are taken as separate defects, and aren't counted here. In PBEsol such a pair lies below the structure that is counted, by about 0.1 eV at +2, with the Li 4.8 Å away, and 0.2 eV at 0, with the Li 4.9 Å away. So there, and perhaps at other charges, the defect is only metastable. Once it has parted, its energies, levels and stable charges would be those two defects', and not these.", "Where this defect's charge is +3, an atom has left its site, or a carrier lies some way off, so the defect has no clear centre. The size correction's point charge is then put at whichever of several places, among the defect's parts, makes the correction largest. One point charge describes so extended a defect only roughly, so that energy and its levels are less sure.", "With the Fermi level at the valence-band top, the formation energy is 1.93 eV at a charge of +1. By these runs that charge is never stable.", "O₂ is taken as no richer than at 1000 K and 1 bar, and all else is at 0 K. With the Fermi level less than 1.63 eV above the valence-band top its energy is below zero, so it would form until it had pushed the Fermi level back.", "The size correction reaches 6.0 eV, so the energy at a charge of +4, +3 and +2 is less sure. Each charge's spin was chosen at a k-point that splits degenerate levels, and in PBEsol unless another came close there, so a higher one may be the true one. Only its likeliest places were calculated, so a lower one may have been missed. Only the nearest neighbours are listed, so longer bonds may be left out. HSE06 often makes so wide a gap too narrow, by a few tenths of an eV or, in the widest, by over 2 eV, so levels may lie further from one edge or both than is given, and one just inside the true gap may be missed. The edges' error also passes into the formation energies of charged states, and of those with a shallow or localised carrier.", "The remaining notes are on the crystal's structure and ground state.", "The crystal lies 5 meV per atom above another structure of this formula, one built by analogy with a form of Li₂SnO₃, in space group C2/c."]}, "run_times": {"this_property": ["Our DFT code, r²SCAN single point (12 atoms, 96 k-points): 5 s on 4 vCPUs (Intel Xeon 6975P-C).", "Our DFT code, HSE06 single point with band energies (12 atoms, 48 k-points, bands at 3 k-points): 31 s on 16 vCPUs (AMD EPYC).", "Our DFT code, r²SCAN single point with band energies (12 atoms, 162 k-points, bands at 4 k-points): 13 s on 4 vCPUs (AMD EPYC).", "Our DFT code, r²SCAN DFPT Γ-point phonons, permittivity and Born charges with their ground state (12 atoms, 96 k-points, further k-points of its own for the field's response): 35 s on 4 vCPUs (AMD EPYC 9R45).", "pydefect, finite-size charge corrections, 39 runs: 2 to 5 s each on 4 vCPUs, summing to 1.8 min.", "Our DFT code, r²SCAN single point, 6 runs (1 k-point): from 8 s (73 atoms) to 23 s (73 atoms, spin-polarised, charged cell) on 4 vCPUs (Intel Xeon), summing to 98 s.", "Its runs, timed or not, include those on the perfect crystal, and any on an element, but not those behind its hull of competing phases."]}}